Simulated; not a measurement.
{"formula": "La6Ge2PTe3", "space_group": "C2/m", "property": "electric field gradients and quadrupole couplings", "method": {"name": "r²SCAN+rVV10", "program": "dft", "known_error": "In our tests on 74 crystals, 83 quadrupole couplings of various elements lay typically 10% from the measured ones, and within 25% four times in five, though small ones can be far off."}, "notes": ["The gradients are for atoms at rest. Vzz is the tensor's principal value of largest size. A coupling is the size of eQVzz/h, for the isotope's tabulated quadrupole moment Q (Stone, IAEA, INDC(NDS)-0833, 2021). A site's number counts its element's sites in the structure's order.", "Spin–orbit coupling is left out, which can move the gradients at and beside Te. In our tests it moved some heavy elements' by next to nothing, and Bi's in Bi₂Se₃ by over half."], "caution": "Some of these results are doubtful; see the notes after them.", "values": {"sites": {"La1": {"Vzz_1e21_V_per_m2": 2.72, "asymmetry": 0.29, "Vzz_axis": "along its bonds to P and Te", "isotope": "139La", "quadrupole_coupling_size_MHz": 13.5, "highest_NQR_line_MHz": 2.87}, "La2": {"Vzz_1e21_V_per_m2": 0.6, "asymmetry": 0.47, "Vzz_axis": "at 64° to its shortest bond (to Ge)", "isotope": "139La", "quadrupole_coupling_size_MHz": 2.98, "highest_NQR_line_MHz": 0.624}, "La3": {"Vzz_1e21_V_per_m2": -2.96, "asymmetry": 0.18, "Vzz_axis": "along its bonds to Ge and Te", "isotope": "139La", "quadrupole_coupling_size_MHz": 14.7, "highest_NQR_line_MHz": 3.15}, "Ge": {"Vzz_1e21_V_per_m2": 1.18, "asymmetry": 0.29, "isotope": "73Ge", "quadrupole_coupling_size_MHz": 5.6, "highest_NQR_line_MHz": 0.927}, "P": {"Vzz_1e21_V_per_m2": -0.56, "asymmetry": 0.89}, "Te1": {"Vzz_1e21_V_per_m2": -1.67, "asymmetry": 0.76}, "Te2": {"Vzz_1e21_V_per_m2": -0.92, "asymmetry": 0.7}}}, "structure": {"cell": {"a": 19.652, "b": 4.447, "c": 9.036, "beta": 104.66}, "sites": [["La", "4i", 0.1599, 0, 0.0966], ["La", "4i", 0.1722, 0, 0.569], ["La", "4i", 0.4941, 0, 0.7673], ["Ge", "4i", 0.3348, 0, 0.6696], ["P", "2a", 0, 0, 0], ["Te", "2c", 0, 0, 0.5], ["Te", "4i", 0.3335, 0, 0.1664]], "relaxed_in": "r²SCAN+rVV10", "starting_structure": "a calculated one from the Alexandria database"}, "ground_state": {"method": "r²SCAN+rVV10", "program": "dft", "energy_above_hull_meV_per_atom": 1, "magnetic_order": "none"}, "notes_on_the_results": {"notes": ["At Ge, P, Te1 and Te2, a coarser mesh of k-points may change the gradient by up to a quarter, or by 0.04 × 10²¹ V/m² where it is small.", "Where the asymmetry is near 1, Vzz's sign and axis say little."]}, "run_times": {"this_property": ["r²SCAN+rVV10 single point with electric field gradients, 2 runs (12 atoms): 19 s (270 k-points) and 34 s (525 k-points) on 16 vCPUs (AMD EPYC)."]}}